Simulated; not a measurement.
{"formula": "FeNi6Ag", "space_group": "P4/mmm", "property": "magnetic ground state among collinear orders", "method": {"name": "r²SCAN", "program": "dft", "known_error": "On metals of V to Ni other than oxides and halides in our tests, it told rightly whether a magnet has a net moment or is an antiferromagnet in 82 of 96, made strong magnets' net moments 14% too large on average, and gave moments to 13 of 22 that have no magnetic order. Its competing phases and elements may have used any of our builds. Put on one zero, their energies agreed within 0.13 meV per atom in nine of ten, but about one magnetic run in fifty ended in another state."}, "notes": ["The moments are spins alone, and a site's is that within a sphere whose radius is about 0.4 of its atom's shortest bond.", "A label such as Ni1 counts that element's sites, in the structure's order.", "Moments that are too large can reverse the polarisation's sign, as they do in iron.", "r²SCAN puts the magnetic metals Cr, Fe and Co too low in energy beside many of their compounds, so one that has been made can seem unstable, most of all where that element is among its competing phases.", "In our tests r²SCAN made most magnetic metals' net moments too large, a few by over half. A weak moment can be several times too large, and even a large one may not be real."], "caution": "Some of these results are doubtful; see the notes after them.", "structure": {"cell": {"a": 3.584, "c": 7.149}, "sites": [["Fe", "1a", 0, 0, 0], ["Ni", "1c", 0.5, 0.5, 0], ["Ni", "1d", 0.5, 0.5, 0.5], ["Ni", "4i", 0, 0.5, 0.2354], ["Ag", "1b", 0, 0, 0.5]], "relaxed_in": "r²SCAN", "starting_structure": "a guess, made by putting other elements into a known structure and scaling its cell"}, "values": {"magnetic_order": "ferromagnetic", "kind_of_order_is_decided_in_this_method": true, "net_moment_μB_per_formula_unit": 6.96, "magnetisation_T": 0.88, "site_moments_μB": {"Fe": 3.12, "Ni1": 0.77, "Ni2": 0.7, "Ni3": 0.73}, "spin_polarisation_at_fermi_level_percent": -61, "list_of_orders": [{"order": "parallel spins", "energy_meV_per_magnetic_atom": 0}, {"order": "spins opposed in none of the Fe–Fe pairs at 3.59 Å and half at 7.14 Å", "energy_meV_per_magnetic_atom": 8.4}, {"order": "spins opposed in none of the Fe–Fe pairs at 3.59 Å and all at 7.14 Å", "energy_meV_per_magnetic_atom": 19.5}, {"order": "spins opposed in half of the Fe–Fe pairs at 3.59 Å and all at 7.14 Å", "energy_meV_per_magnetic_atom": 72}, {"order": "spins opposed in all of the Fe–Fe pairs at 3.59 Å and none at 7.14 Å", "energy_meV_per_magnetic_atom": 85}]}, "ground_state": {"method": "r²SCAN", "program": "dft", "energy_above_hull_meV_per_atom": 134}, "notes_on_the_results": {"notes": ["By their coarse meshes of k-points, the list's energies can be several meV off.", "The polarisation is averaged over about 0.1 eV, and is negative since it favours the minority spin.", "This is the lowest state found from nine collinear starts. The list's distances and energies, per Fe or Ni atom, are from rougher runs with fewer k-points, on the structure relaxed from parallel spins. With the two compared states relaxed and with the full k-points, the best other state of short period (spins opposed in none of the pairs at 3.59 Å and all at 7.14 Å) lies 17.6 meV per Fe or Ni atom higher. An order that turns over less often, as with two layers up and two down, or unevenly, as with one spin in four, lies closer to parallel spins, at +8.4 meV per Fe or Ni atom in the rougher runs, but isn't counted as the best other state. The list leaves out further states, from +86 up."]}}